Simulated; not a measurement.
{"formula": "NbFeSb", "space_group": "F-43m", "property": "surface energy and band edges", "of": {"face": "(1 0 0)", "terminations": ["Fe, with NbSb at 1.48 Å beneath it as cut", "NbSb, with Fe at 1.48 Å beneath it as cut"]}, "method": {"name": "r²SCAN on a slab", "program": "dft"}, "notes": ["The cut breaks 11.4 Fe–Sb (2.57 Å), 11.4 Nb–Fe (2.57 Å) and 11.4 Nb–Sb (2.96 Å) bonds per nm², for the two new faces together.", "The slab's two sides differ, so its energy and stress are their means, and any pair of numbers is in the order of the terminations.", "The slab is bare and stoichiometric. A learned potential (PET-OMat) chose its cut.", "The values leave out spin–orbit coupling."], "caution": "Some of these results are doubtful; see the notes after them.", "values": {"mean_surface_energy_J_per_m2": null, "ionisation_energy_eV": null, "electron_affinity_eV": null}, "structure": {"cell": {"a": 5.925}, "sites": [["Nb", "4a", 0, 0, 0], ["Fe", "4c", 0.25, 0.25, 0.25], ["Sb", "4b", 0.5, 0.5, 0.5]], "relaxed_in": "r²SCAN", "starting_structure": "a calculated one from the Materials Project", "slab": {"atoms": 21, "thickness_A": 20.7, "surface_cell": {"a": 4.19, "b": 4.19, "gamma": 90.0}}}, "ground_state": {"method": "r²SCAN", "program": "dft", "energy_above_hull_meV_per_atom": 0, "magnetic_order": "none"}, "notes_on_the_results": {"notes": ["As cut, the slab has an electric field inside, from a polar cut or from charge that passes between its sides, and it wasn't relaxed. Another termination of this face needn't have one. Such a field tilts a slab's levels, and makes its energy depend on its thickness. So its figures are unreliable, and none is given as a value.", "The remaining notes are on the crystal's structure and ground state.", "Without spin–orbit coupling, a narrow gap in r²SCAN of a compound of Sb, Te, Hg or Tl can be too wide as well as too narrow."], "on_the_method": {"known_error": "None applies, since it gives no value."}}, "run_times": {"this_property": ["The learned potential PET-OMat, first guess at the structure, which DFT may not use (3 atoms): 8 s on 4 vCPUs (AMD EPYC).", "The learned potential PET-OMat, screening and relaxations of candidate slabs, 3 runs (at most 128 atoms): from 19 s (1 face) to 76 s (7 faces) on 16 vCPUs, summing to 2.0 min.", "r²SCAN relaxation in a fixed cell, 2 runs (cell with vacuum, 5 steps): 42 s (15 atoms, 36 k-points) and 81 s (21 atoms, 24 k-points) on 4 vCPUs.", "r²SCAN relaxation in a fixed cell (21 atoms, 63 k-points, cell with vacuum, 4 steps): 4 s on one H100 GPU.", "r²SCAN relaxation in a fixed cell, 6 runs (cell with vacuum): from 17 s (15 atoms, 81 k-points, 4 steps) to 54 s (30 atoms, 63 k-points, 4 steps) on 16 vCPUs (AMD EPYC), summing to 3.6 min.", "r²SCAN single point, 13 runs: from 10 s (3 atoms, 490 k-points) to 9.8 min (21 atoms, 130 k-points, cell with vacuum) on 4 vCPUs, summing to 18 min.", "r²SCAN single point, 5 runs (cell with vacuum): from 28 s (21 atoms, 169 k-points) to 93 s (42 atoms, 100 k-points) on 16 vCPUs (AMD EPYC), summing to 5.0 min.", "HSE06 single point with band energies (3 atoms, 7×7×7 k-mesh, bands at 4 k-points): 17 s on 16 vCPUs (Intel Xeon).", "r²SCAN single point with band energies (3 atoms, 7×7×7 k-mesh, bands at 1 k-point): 6 s on 4 vCPUs (AMD EPYC).", "r²SCAN single point with band energies (21 atoms, 169 k-points, bands at 16 k-points, cell with vacuum): 31 s on 16 vCPUs (AMD EPYC).", "HSE06 single point, 3 runs (cell with vacuum): from 5.9 min (15 atoms, 25 k-points) to 44 min (30 atoms, 16 k-points) on 16 vCPUs (AMD EPYC), summing to 59 min.", "Together these used 20 vCPU-hours and 4 s of an H100.", "These runs were for 4 cuts of its faces together."]}}